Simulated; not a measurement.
{"formula": "SmBi3S6", "space_group": "P2_1/m", "property": "refractive index and optical absorption", "method": {"name": "r²SCAN+rVV10 by independent particles, moved to HSE06's gap, without excitons, local fields, phonons or spin–orbit coupling", "program": "our DFT code", "known_error": "We have no test with 4f electrons held in the core, and in our tests on 54 other crystals with direct gaps over 1.2 eV, it missed the refractive index measured below the gap by 3% on average."}, "notes": ["If p, d or f levels of Bi form a band edge, spin–orbit coupling mixes them, which can brighten a weak or forbidden transition, though not one that parity forbids, and can shrink the spread between polarisations. The 4f electrons of Sm are held in the core, so every transition from or to them is missing, and the real crystal can absorb light below these onsets.", "The onsets share the error of HSE06's gap. In our tests on 56 compounds of Tl, Pb or Bi, HSE06 without spin–orbit coupling missed the measured gap by 0.5 eV on average, and was usually too wide.", "Coordinates of k are in the reciprocal axes of the conventional cell.", "The remaining notes are on the crystal's structure and ground state.", "Sm is calculated as trivalent, with its 4f electrons held in the core, so their moment and levels are left out. Its PAW file is pslibrary's, regenerated with an added f projector that was set by agreement with VASP.", "Sm's empty 4f level may really lie below the conduction band, and narrow the gap.", "Without spin–orbit coupling, the gap in r²SCAN+rVV10 of a compound of Pb, Bi or Po can be far wider than the real one, as it is in PbTe and Bi₂Te₃.", "With spin–orbit coupling a gap in r²SCAN+rVV10 is usually too narrow, so it needn't be nearer the real one than the gap without.", "The ground state's values with spin–orbit coupling are our DFT code's without it, plus the changes that VASP finds in r²SCAN, since our DFT code can't add it with our PAW files that hold 4f electrons in the core."], "caution": "Some of these results are doubtful; see the notes after them.", "values": {"refractive_index_at_long_wavelengths": 3.11, "electronic_permittivity": 9.68, "refractive_index_at_589_nm": 3.59, "refractive_index_at_589_nm_by_polarisation": {"perpendicular to the ab plane": 3.54, "along b": 3.58, "along a": 3.64}, "birefringence_at_long_wavelengths": 0.048, "birefringence_at_589_nm": 0.103, "abbe_number": null, "onset_of_direct_absorption_at_1_per_μm_eV": 2.16, "onset_above_band_gap_eV": 0.3, "onset_of_direct_absorption_at_10_per_μm_eV": 2.7, "direct_absorption_at_589_nm_per_μm": 0.38, "efficiency_of_an_ideal_solar_cell_0.5_μm_thick_by_direct_absorption_percent": 16.1}, "structure": {"cell": {"a": 11.587, "b": 3.968, "c": 11.449, "beta": 105.51}, "sites": [["Sm", "2e", 0.1872, 0.25, 0.0389], ["Bi", "2e", 0.3339, 0.25, 0.4281], ["Bi", "2e", 0.5905, 0.25, 0.1548], ["Bi", "2e", 0.985, 0.25, 0.6922], ["S", "2e", 0.1172, 0.25, 0.4688], ["S", "2e", 0.2533, 0.25, 0.806], ["S", "2e", 0.5908, 0.25, 0.4131], ["S", "2e", 0.6162, 0.25, 0.9311], ["S", "2e", 0.7865, 0.25, 0.7648], ["S", "2e", 0.9612, 0.25, 0.1078]], "relaxed_in": "r²SCAN+rVV10", "starting_structure": "a calculated one from the Open Quantum Materials Database"}, "ground_state": {"method": "r²SCAN+rVV10", "program": "our DFT code", "energy_above_hull_meV_per_atom": 7, "magnetic_order_without_4f_moments": "none"}, "notes_on_the_results": {"notes": ["Every transition is moved up by 0.40 eV, which makes the least direct gap 2.00 eV, as in HSE06. The band gap in HSE06 is 1.87 eV, and without phonons nothing is absorbed between the two.", "The transition across r²SCAN+rVV10's least direct gap, at the zone-boundary point k = (0, 0, 0.5), is weak: its Kane energy 2|p|²/m is 0.16 eV, as a mean over polarisations. The first transition at that point whose mean Kane energy is 1 eV or more lies 0.73 eV higher.", "Some polarisation reaches 1 per μm at 2.13 eV, and at 2.23 eV all of them do, a spread of 0.10 eV. The first polarisation lies at 27° from a and the last at 32° from c, 46° apart. In between, the strongest absorption falls back to 1.6 per μm, at 2.23 eV.", "Up to 9 eV, the mean ε₂, smoothed by 0.1 eV, has a peak of 18 at 4.3 eV.", "Light of 589 nm lies above the direct gap, so the index there is the real part of a complex one, which we haven't tested and which can change fast with the wavelength. The mean index rises by 0.5231 from 656 to 486 nm, for an Abbe number of 5.0, which doesn't count, since the crystal absorbs at or near those wavelengths.", "Sunlight (AM1.5G) offers 17.9 mA/cm² above the band gap of 1.87 eV, of which a film 500 nm thick on a mirror, with no reflection at its front, absorbs 11.3 by direct transitions. With only the radiative loss of a perfect absorber with that gap, a film's efficiency would be 16.1%.", "Spin–orbit coupling, which is left out, narrows the least direct gap by an estimated 0.48 eV, and may move the onsets by as much. The absorption at 589 nm could then be much stronger. A solar cell's efficiency could be far from this one.", "The remaining notes are on the crystal's structure and ground state.", "The ground state's band edges weren't searched for again with spin–orbit coupling, so its gap with that may be too wide."]}, "run_times": {"this_property": ["Our DFT code, HSE06 single point with band energies (20 atoms, 36 k-points, bands at 4 k-points): 19 min on 32 vCPUs (AMD EPYC).", "Our DFT code, r²SCAN+rVV10 single point with independent-particle optics (20 atoms, 36 k-points, 194 bands, k·p interpolation between the k-points): 95 s on 16 vCPUs (Intel Xeon).", "Our DFT code, r²SCAN+rVV10 single point with independent-particle optics (20 atoms, 36 k-points, 1 k-point for the optics, 45 empty bands): 23 s on 16 vCPUs (Intel Xeon).", "Together these used 11 vCPU-hours."]}}